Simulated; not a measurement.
{"formula": "Cm3SbO7", "space_group": "Cmcm", "property": "Mössbauer parameters", "of": {"nucleus": "121Sb"}, "method": {"name": "r²SCAN", "program": "dft", "known_error": "In our tests its isomer shifts missed 16 measured ones by 0.5 mm/s on average, and its quadrupole couplings missed 83 measured ones of various elements, three of them Sb's, by 10% in the median."}, "notes": ["The parameters are for atoms at rest. Velocities are for the γ ray of 37.13 keV. The coupling is eQVzz, for the ground level's tabulated quadrupole moment Q of −543 mb (Stone, IAEA, INDC(NDS)-0833, 2021).", "The hyperfine field rests on the calculated magnetic order, leaves out its orbital and dipolar parts, and isn't given as a value. At Sb in Pd₂MnSb it was 15% too large (Phys. Rev. C 13, OSTI 7362589).", "The isomer shift is against InSb, from the density at the nucleus by a straight line that is fitted to the measured shifts of 16 sites. In our tests that line put InSb itself at +0.47 mm/s, and not at zero. How well it ranks similar crystals hasn't been tested.", "Spin–orbit coupling is left out, which can move the gradients at and beside Cm and Sb. In our tests it moved some heavy elements' by next to nothing, and Bi's in Bi₂Se₃ by over half.", "The gradients are those of the magnetic state, whose order, uneven filling of the orbitals or slight distortion can give a site a gradient or an asymmetry that the structure's symmetry forbids.", "The remaining notes are on the crystal's structure and ground state.", "Nearly all the compounds of Cm from which the hull is built are copies of like elements' compounds, so a missing competing phase is likelier than usual.", "The gap in r²SCAN is typically 20 to 30% too narrow, by our tests.", "With spin–orbit coupling a gap in r²SCAN is usually too narrow, so it needn't be nearer the real one than the gap without.", "r²SCAN can choose the wrong magnetic order, or give one to a crystal that really has none."], "values": {"sites": {"Sb": {"isomer_shift_mm_per_s": 7.69, "quadrupole_coupling_mm_per_s": -5.93, "Vzz_1e21_V_per_m2": 13.5, "asymmetry": 0.3, "Vzz_axis": "along c", "contact_hyperfine_field_T": null}}}, "structure": {"cell": {"a": 7.61, "b": 10.816, "c": 7.656}, "sites": [["Cm", "4a", 0, 0, 0], ["Cm", "8g", 0.234, 0.2665, 0.25], ["Sb", "4b", 0, 0.5, 0], ["O", "4c", 0, 0.135, 0.25], ["O", "4c", 0, 0.4376, 0.25], ["O", "4c", 0, 0.8701, 0.25], ["O", "16h", 0.1914, 0.3778, 0.5298]], "relaxed_in": "r²SCAN", "starting_structure": "a guess, made by putting other elements into another crystal's structure, with its cell estimated from like compounds, by learned potentials and a fit to DFT's volumes"}, "ground_state": {"method": "r²SCAN", "program": "dft", "energy_above_hull_meV_per_atom": 0, "magnetic_order": "antiferromagnetic"}, "notes_on_the_results": {"notes": ["At Sb the calculation gives a contact hyperfine field of size 1.9 T.", "By Löwdin's projections, Sb's valence shell holds 1.00 s and 1.76 p electrons, of which the p orbital along the axis of Vzz holds 0.58 electrons, and the two across it 0.59 each on average. These counts move charge from anions to cations, so they compare only between sites with like neighbours, and to about 0.03 electron. In our tests an imbalance of under 0.2 electron followed the gradient poorly. In a few test crystals an s electron was worth about −19 mm/s of shift, and a p electron +1.", "The remaining notes are on the crystal's structure and ground state.", "The crystal's relaxation began in space group C222_1 with 22 atoms in the primitive cell, and ended within 0.03 Å of the higher symmetry of space group Cmcm."]}, "run_times": {"this_property": ["r²SCAN single point with electric field gradients (22 atoms, 128 k-points, spin-polarised): 2.1 min on 16 vCPUs (Intel Xeon).", "r²SCAN single point (22 atoms, 128 k-points, spin-polarised): 3.1 min on 16 vCPUs (Intel Xeon).", "Together these used 84 vCPU-minutes."]}}